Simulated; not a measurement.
{"formula": "YBiF6", "space_group": "Fm-3m", "property": "orbital make-up of the electronic states", "method": {"name": "r²SCAN, with Löwdin's projections of the states", "program": "our DFT code", "known_error": "In our tests on 61 crystals, our DFT code and VASP agreed within 0.05 eV on a centre and 1 point on a share nine times in ten, but another choice of orbitals often changes a share by 10 to 60% of itself, and typically moves a centre by 0.1 eV, or by 0.3 for an early metal's d and 0.7 for a metal's p."}, "notes": ["Our DFT code projects the states on free atoms' orbitals, made orthogonal by Löwdin's method, and our own script averages over energy, so counts and shares are approximate.", "A shell's centre is the mean energy of the middle 80% of its filled states, over all its element's atoms, and its marks are the means around their 10% and 90% points. Its count includes its share of the bonds, so a formally empty shell has one too.", "What a shell has below the lowest energy that is counted, as in the 2s bands of N, O and F, is left out, so its count can be short.", "Energies are from the valence-band top, and states are counted down to −12 eV, or −17 for Bi 6s. A shell may have gaps between its marks, so its centre is a mean and needn't be a level. Weight in a distant band can pull a mark far out, and the centre too.", "The shares of the highest filled and the lowest empty state are means over any states that are degenerate with them. Those within 0.3 eV can differ, since a flatter band nearby can outweigh that state.", "The rest of the states lies in shells that aren't named, such as most elements' outer s, or in no orbital, as between the atoms. Most metals' empty p shells aren't projected on, so their neighbours' counts and shares take in part of that weight.", "The d shell of Y is wide enough to take in part of the neighbours' states, so its weight in the filled states can be too high.", "These states are calculated without spin–orbit coupling, which would split Bi 6p.", "The remaining notes are on the crystal's structure and ground state.", "Without spin–orbit coupling, the gap in r²SCAN of a compound of Pb, Bi or Po can be far wider than the real one, as it is in PbTe and Bi₂Te₃.", "With spin–orbit coupling a gap in r²SCAN is usually too narrow, so it needn't be nearer the real one than the gap without."], "structure": {"cell": {"a": 8.882}, "sites": [["Y", "4a", 0, 0, 0], ["Bi", "4b", 0.5, 0.5, 0.5], ["F", "24e", 0.245, 0, 0]], "relaxed_in": "r²SCAN", "starting_structure": "a calculated one from the Alexandria database"}, "values": {"filled_shells": {"Y 4d": {"electrons_per_atom": 0.9, "centre_eV": -3.03, "lower_mark_eV": -4.3, "upper_mark_eV": -1.9}, "Bi 6s": {"electrons_per_atom": 1.9, "centre_eV": -6.78, "lower_mark_eV": -8.7, "upper_mark_eV": -0.3}, "Bi 6p": {"electrons_per_atom": 0.9, "centre_eV": -4.07, "lower_mark_eV": -4.4, "upper_mark_eV": -3.1}, "F 2p": {"electrons_per_atom": 5.6, "centre_eV": -2.51, "lower_mark_eV": -4.0, "upper_mark_eV": -1.7}}, "shares_within_0.3_eV_of_the_valence_band_top_percent": {"F 2p": 68, "Bi 6s": 26, "Y 4d": 2, "the rest": 4}, "shares_within_0.3_eV_of_the_conduction_band_bottom_percent": {"Bi 6p": 66, "F 2p": 8, "Y 4d": 3, "the rest": 23}, "shares_of_the_highest_filled_state_percent": {"F 2p": 70, "Bi 6s": 27, "the rest": 2}, "shares_of_the_lowest_empty_state_percent": {"Bi 6p": 68, "F 2p": 6, "Y 4d": 2, "the rest": 24}}, "ground_state": {"method": "r²SCAN", "program": "our DFT code", "energy_above_hull_meV_per_atom": 117, "magnetic_order": "none"}, "notes_on_the_results": {"notes": ["The remaining notes are on the crystal's structure and ground state.", "The crystal's relaxation began in space group R-3 with 8 atoms in the primitive cell, and ended within 0.03 Å of the higher symmetry of space group Fm-3m."]}, "run_times": {"this_property": ["Our DFT code, r²SCAN single point with density of states (8 atoms, 5×5×5 k-mesh, 11×11×11 k-mesh for the density of states): 11 s on 16 vCPUs (AMD EPYC)."]}}